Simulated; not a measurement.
{"formula": "Sr3V2O6", "space_group": "P-1", "property": "Bader charges", "method": {"name": "r²SCAN+U (U = 1 eV on V), with Bader's analysis of the density", "program": "our DFT code", "known_error": "In our tests on over 100 crystals, our DFT code's and VASP's mean charges of an element differed by 0.01 e in the median, and by about 0.3 e at most, in perchlorates, where our DFT code's match a calculation with all the electrons."}, "notes": ["A Bader charge is not an oxidation state: in a salt it's usually smaller, and in an alloy it also counts how the atoms share the space.", "Our own script averages the atoms' charges, and gives any maximum of the density on a bond between two like atoms of a non-metal or metalloid to those atoms.", "The remaining notes are on the crystal's structure and ground state.", "In our tests on oxides, the gap in r²SCAN with a U missed measured ones by 0.5 eV on average, and was about as often too wide as too narrow.", "r²SCAN+U can choose the wrong magnetic order, or give one to a crystal that really has none.", "With a U, an order of the d orbitals can distort a crystal far more than it really does."], "caution": "The crystal's structure or ground state is in some doubt; see the notes after the results.", "values": {"mean_charges_e": {"Sr": 1.57, "V": 1.84, "O": -1.4}, "mean_basin_volumes_Å3": {"Sr": 16.0, "V": 8.5, "O": 13.5}}, "structure": {"cell": {"a": 6.612, "b": 6.648, "c": 6.663, "alpha": 93.15, "beta": 93.22, "gamma": 93.22}, "sites": [["Sr", "2i", 0.117, 0.7449, 0.3833], ["Sr", "2i", 0.2485, 0.6149, 0.8854], ["Sr", "2i", 0.3819, 0.1181, 0.7536], ["V", "1a", 0, 0, 0], ["V", "1h", 0.5, 0.5, 0.5], ["V", "2i", 0.2519, 0.2447, 0.2533], ["O", "2i", 0.0227, 0.8972, 0.7106], ["O", "2i", 0.0973, 0.2864, 0.9686], ["O", "2i", 0.2128, 0.4044, 0.5339], ["O", "2i", 0.2886, 0.9688, 0.0971], ["O", "2i", 0.4005, 0.528, 0.2132], ["O", "2i", 0.4769, 0.7904, 0.6019]], "relaxed_in": "r²SCAN+U (U = 1 eV on V)", "starting_structure": "a guess, made by putting other elements into another crystal's structure, and relaxing or resizing it with learned potentials"}, "ground_state": {"method": "r²SCAN+U", "program": "our DFT code", "energy_above_hull_meV_per_atom": 0, "magnetic_order": "antiferromagnetic"}, "notes_on_the_results": {"notes": ["The remaining notes are on the crystal's structure and ground state.", "The crystal's structure is within 0.1 Å of space group C2/c.", "The crystal's relaxation began in space group R-3c with 22 atoms in the primitive cell, and didn't keep that symmetry.", "The lowest calculated mixture of competing phases rests on the fitted energy of V, with which that metal's compounds are usually off by 0.1 eV for each of its atoms, and seldom by over 0.3. Alloys and other metal-rich compounds of V are left out in r²SCAN+U, and one of them might lower the mixture."]}, "run_times": {"this_property": ["Our DFT code, r²SCAN+U single point with Bader charges (44 atoms, 64 k-points, spin-polarised): 2.6 min on 16 vCPUs (AMD EPYC)."]}}